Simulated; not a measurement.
{"what": "Modifying a surface, as before an etch: added S, on bare Si(100), with buckled dimers (p(2×2))", "coverage": "12 S atoms in the cell, which is 10.2 per nm², or 3/2 for each (1×1) cell of the unreconstructed face", "series": "The coverage changes, through 1, 2, 4, 8, 12 and 16 in the cell.", "method": "Plane-wave PAW DFT in our DFT code, with a smooth cutoff centred on 570 eV, a Γ-centred 3×3 mesh, a dipole correction, and Gaussian smearing of 0.02 eV, extrapolated to zero. Slabs and gases were relaxed in r²SCAN+rVV10. RPBE, rev-vdW-DF2 and HSE06 are single points on the r²SCAN+rVV10 structures and lattice, and of those only rev-vdW-DF2 has dispersion. The cell keeps the untreated lattice, so a modified layer can be strained. Energies have no zero-point, thermal or spin–orbit terms, and none is a barrier. Each slab's energy had a search for lower electronic states, spin-polarised ones included (a lighter one in HSE06). Each gas is the lowest of a few shapes, in each functional's own lowest spin, which needn't be the measured ground state.", "starting_surface": "H₁₆Si₅₆, over 118.2 Å². The slab was cut from the bulk crystal, with 7 atomic layers and an H-capped back. The lowest 2 layers and their H are held. The p(2×2) buckling stands in for the real face's closely related c(4×2).", "search": "Basin hopping with short anneals, on the learned potentials PET-MAD-XS and PET-MAD-S (1.6), which have no spin, tried 11,346 structures, with the added atoms on the surface, in its bonds and beneath it. From the lowest, 200 more were tried on another learned potential. The lowest structures on like materials and at a neighbouring coverage (after a further search) were also tried here, first on a learned potential. The surface's own atoms could move, but none was added or lost. A structure didn't count if a molecule had come off, if two like added atoms had bonded, if one lay among the held atoms, or if it stood over 6 Å above the starting top. DFT calculated 19 of them and relaxed 2, with PET-MAD-S choosing the optimiser's steps. The lowest in this cell needn't be the real surface's form, nor one that it can reach.", "known_errors": "This kind's check against measurements passed for structures, and missed for energies and levels. In r²SCAN+rVV10, 25 bond lengths of adatoms on metals, Si and Ge were off by a mean 1.3% (0.03 Å), and the commonest site was right in all 30 layers, though for I on Ni(100) the lowest structure was a rebuilt one, and not the measured overlayer. It overbound H, O, Cl and I on metals by a mean 12% of the bond to the free atom (0.41 eV in 14 cases, against a mark of 8%), and by 28% in the four with a halogen. On those 14, rev-vdW-DF2 erred by 12% and RPBE by 5%. They take the lowest calculated coverage, which can be below the measured one. In r²SCAN+rVV10, eight changes of a work function, ionisation energy or electron affinity were off by a mean 38% (0.51 eV, against a mark of 25%), and 11 of 12 measured signs were right. The largest error was 87% (2.6 eV), for O on diamond, where the search found a rebuilt layer that the real surface needn't have. No binding energy was checked on a semiconductor. Against nine measured enthalpies of reactions among main-group gases, the bare electronic energies were off by a mean 2% (0.16 eV) in r²SCAN+rVV10, 8% in RPBE, 5% in rev-vdW-DF2 and 2% in HSE06. Against four of tungsten's fluorides, which also lack spin–orbit coupling, r²SCAN+rVV10 overbound by a mean 7% (0.9 eV). Removal energies haven't been checked against measurements, and aren't etch rates. They can jump by several eV between coverages, with how well the hole heals. Of about 1,600 whose remaining atoms another calculation also reached, a fifth were over 10% lower with the rest in its lowest known form. RPBE's removal energies can be far below the others'. In one test each on Si, TiN and HfO₂, relaxing the slabs in RPBE at its own volume raised them by 1, 5 and 19% (up to 0.65 eV), which closed under a fifth of that difference. A second search, twice as hard and from another seed, ended over 0.05 eV a cell above or below the first in 3 of 78 plain overlayers, and in 33 of 76 rebuilt layers. Those 33 differed by a median 3% of the mean reaction energy (0.04 eV), and four by over 10%. On the same structures and one k-point, VASP differed from our DFT code by a mean 0.7% in both 173 reaction energies (0.01 eV) and 100 removal energies (0.03 eV). Lower structures can still have been missed. A rebuilt layer's shift of levels depends on the structure that its search ended in, which all the methods share. In 76 such layers a second search moved it by a mean 22% (0.24 eV) in r²SCAN+rVV10, and by up to 2 eV, with a change of sign. It moved 78 plain overlayers' shifts by a mean 4%, and seven of those by 0.05 to 0.5 eV.", "lowest_structure_in_r²SCAN+rVV10": "Back bonds broken in the cell: 9. Added atoms that lie beneath a neighbour: 1. Atoms other than H, N, O, S and halogens that lie over 1.2 Å from the starting places that they best match: 5 Si (up to 3.9 Å). New bonds among the surface's own atoms: 1 Si–Si.", "reaction_energies_eV (negative is downhill)": [{"reaction": "1/2 S₂(g) → S(surface)", "mean_from_the_starting_surface": {"r²SCAN+rVV10": -2.29, "RPBE": -1.75, "rev-vdW-DF2": -2.17, "HSE06": -2.12}, "methods_on_its_sign": "they agree", "mean_from_8_to_12_in_the_cell": {"r²SCAN+rVV10": -1.86, "RPBE": -1.25, "rev-vdW-DF2": -1.76, "HSE06": -1.67}}, {"reaction": "S(g) → S(surface)", "mean_from_the_starting_surface": {"r²SCAN+rVV10": -4.71, "RPBE": -4.09, "rev-vdW-DF2": -4.63, "HSE06": -4.45}, "methods_on_its_sign": "they agree"}, {"reaction": "H₂S(g) → S(surface) + H₂(g)", "mean_from_the_starting_surface": {"r²SCAN+rVV10": -1.47, "RPBE": -0.98, "rev-vdW-DF2": -1.4, "HSE06": -1.18}, "methods_on_its_sign": "they agree"}], "taking_off_an_atom": {"about": "The energy to take one atom of the surface into the gas, alone or with ligands from within 5 Å. PET-MAD-S ranked up to 12 unlike atoms that have enough within that reach, mostly with only their own and the nearest others, and DFT relaxed what the easiest of those left behind. That had no further search, so each value is an upper bound on its reaction's energy in this cell. A lone atom was taken from a modified site. Bonds and moves are net changes, since a like atom can drop into the hole. Only these products were tried.", "from_this_surface": [{"leaves_as": "Si(g)", "its_unpaired_electrons_in_r²SCAN+rVV10": 2, "energy_eV": {"r²SCAN+rVV10": 6.14, "RPBE": 5.44, "rev-vdW-DF2": 5.79, "HSE06": 5.95}, "methods_on_the_sign": "they agree", "bonds_cut": {"Si–Si": 2, "Si–S": 2}, "net_bonds_gained_by_the_rest": {"Si–S": 2}, "atoms_tried": 12, "largest_move_of_the_rest_Å": 1.12}, {"leaves_as": "SiS(g)", "its_unpaired_electrons_in_r²SCAN+rVV10": 0, "energy_eV": {"r²SCAN+rVV10": 3.87, "RPBE": 2.59, "rev-vdW-DF2": 3.5, "HSE06": 3.41}, "methods_on_the_sign": "they agree", "bonds_cut": {"Si–Si": 2, "Si–S": 2}, "net_bonds_gained_by_the_rest": {"Si–Si": 1}, "its_ligands": "It had 1 of its 1 ligand already.", "atoms_tried": 12, "largest_move_of_the_rest_Å": 1.24}], "from_the_starting_surface": [{"leaves_as": "Si(g)", "its_unpaired_electrons_in_r²SCAN+rVV10": 2, "energy_eV": {"r²SCAN+rVV10": 6.2, "RPBE": 5.56, "rev-vdW-DF2": 5.83, "HSE06": 6.2}, "methods_on_the_sign": "they agree", "bonds_cut": {"Si–Si": 3}, "atoms_tried": 4, "largest_move_of_the_rest_Å": 0.83}]}, "the_modified_layer": {"about": "All in r²SCAN+rVV10, as means over each group. For the surface's own atoms, two numbers are the values before and after the modification. Bonds are judged by distance. A back bond joins two of the starting surface's atoms, other than H and terminal groups, and counts as broken once it's 25% longer or another atom has gone into it. ICOHP (more negative for a stronger covalent bond, and not a bond energy) and the bond order ICOBI come from our DFT code's own, still provisional projection, and compare only between bonds of the same elements. Bader's charges are left out where their basins are in doubt. Löwdin's depend on the projection, and show only trends.", "added_atoms": [{"atoms": "11 S, bonded to 2 Si", "height_over_those_Å": 1.12, "Bader_charge_e": -1.32, "Löwdin_charge_e": -0.24, "S–Si": {"length_Å": 2.152, "range_Å": [2.1, 2.22], "ICOHP_eV": -6.48, "ICOBI": 0.92}}, {"atoms": "1 S, bonded to 3 Si, with at least one of those over 0.6 Å above it", "height_over_those_Å": -0.24, "Bader_charge_e": -1.43, "Löwdin_charge_e": -0.16, "S–Si": {"length_Å": 2.246, "range_Å": [2.17, 2.39], "ICOHP_eV": -4.98, "ICOBI": 0.67}}], "lowest_and_highest_added_atom_over_the_starting_top_Å": [-0.77, 2.49], "mean_distance_to_the_nearest_like_added_atom_Å": {"S": 3.26}, "the_surface's_atoms": [{"atoms": "5 Si, bonded to 1 S of the added atoms", "rise_Å": -0.04, "Bader_charge_e": [0.02, null], "change_of_Löwdin_charge_e": 0.13, "back_bonds_an_atom": {"before": 4.0, "kept": 3.0, "broken": 1.0, "new": {"Si": 0.2}}, "kept_back_bonds": {"to": "Si", "length_Å": [2.369, 2.363], "ICOHP_eV": [-5.28, -5.35], "ICOBI": [0.891, 0.863]}}, {"atoms": "5 Si, bonded to 2 S of the added atoms", "rise_Å": 0.3, "Bader_charge_e": [-0.08, null], "change_of_Löwdin_charge_e": 0.37, "back_bonds_an_atom": {"before": 3.0, "kept": 2.0, "broken": 1.0}, "kept_back_bonds": {"to": "Si", "length_Å": [2.353, 2.352], "ICOHP_eV": [-5.51, -5.4], "ICOBI": [0.935, 0.855]}}, {"atoms": "2 Si, bonded to 3 S of the added atoms", "rise_Å": 1.17, "Bader_charge_e": [-0.02, 1.85], "change_of_Löwdin_charge_e": 0.51, "back_bonds_an_atom": {"before": 3.0, "kept": 0.5, "broken": 2.5, "new": {"Si": 0.5}}, "kept_back_bonds": {"to": "Si", "length_Å": [2.331, 2.362], "ICOHP_eV": [-5.71, -5.29], "ICOBI": [0.956, 0.821]}}, {"atoms": "1 Si, bonded to 4 S of the added atoms", "rise_Å": 1.3, "Bader_charge_e": [0.32, 2.68], "change_of_Löwdin_charge_e": 0.92, "back_bonds_an_atom": {"before": 3.0, "kept": 0.0, "broken": 3.0}}], "broken_back_bonds_in_the_cell": 9}, "levels_eV": {"about": "The edges are the highest filled and lowest empty levels on the mesh, from the vacuum over the top face. The whole slab's are often states of its untreated back, so the upper half's take only levels with a third or more of their weight above about the starting slab's middle, and can jump by 1 eV or more as a level crosses that share. They are a thin slab's, which may be surface states, and aren't the bulk's ionisation energy or electron affinity.", "edges": {"r²SCAN+rVV10": {"before": {"whole_slab": [-5.34, -4.99], "upper_half": [-5.34, -4.99]}, "after": {"whole_slab": [-5.96, -4.77], "upper_half": [-5.96, -4.77]}}, "HSE06": {"before": {"whole_slab": [-5.5, -4.79], "upper_half": [-5.5, -4.79]}, "after": {"whole_slab": [-6.22, -4.66], "upper_half": [-6.22, -4.66]}}}, "rise_of_the_vacuum_level_over_the_held_atoms'_potential": {"r²SCAN+rVV10": 0.72, "RPBE": 0.69, "rev-vdW-DF2": 0.74, "HSE06": 0.81}}, "other_structures": {"others_that_r²SCAN+rVV10_relaxed_to_within_0.01_to_0.2_eV_a_cell": 0}, "structure": {"about": "Relaxed in r²SCAN+rVV10, in Cartesian Å, and without its 48 deepest atoms.", "cell": [[10.872, 0.0, 0.0], [0.0, 10.872, 0.0], [0.0, 0.0, 29.0]], "added": ["S 0.23 7.69 13.72", "S 1.17 4.58 13.29", "S 8.79 4.85 12.97", "S 8.84 10.18 12.94", "S 1.35 0.09 12.67", "S 4.16 3.52 12.51", "S 6.49 6.99 12.27", "S 4.31 9.47 12.27", "S 6.80 1.56 12.25", "S 2.82 6.62 11.32", "S 10.76 2.68 10.89", "S 10.60 8.76 10.45"], "others": ["Si 10.77 9.38 12.52", "Si 10.58 5.96 12.42", "Si 2.49 4.56 11.64", "Si 7.80 5.61 11.25", "Si 2.83 10.52 11.14", "Si 8.11 0.24 11.12", "Si 5.39 2.60 11.00", "Si 5.52 8.31 10.90", "Si 9.63 6.60 10.10", "Si 6.71 4.09 9.79", "Si 4.01 1.21 9.75", "Si 1.32 3.80 9.73", "Si 6.97 9.61 9.68", "Si 9.57 1.40 9.67", "Si 4.11 6.96 9.63", "Si 1.49 9.58 9.47", "Si 0.05 5.39 8.50", "Si 8.29 8.05 8.49", "Si 8.12 2.76 8.39", "Si 5.40 5.42 8.39", "Si 5.46 10.84 8.36", "Si 2.73 2.60 8.34", "Si 0.03 0.07 8.25", "Si 2.74 8.12 8.17"]}, "run_times": ["r²SCAN+rVV10 relaxation of the starting surface in our DFT code, with other functionals' single points (72 atoms): 426 s on 16 vCPUs (AMD EPYC).", "r²SCAN+rVV10 relaxations of a gas in our DFT code, with other functionals' single points, 6 runs (1 to 3 atoms): 29 to 671 s each on 8 vCPUs (AMD EPYC).", "relaxations with the treatment undone, on the learned potential PET-MAD-S (1.6): 48 s on 16 vCPUs (Intel Xeon).", "r²SCAN+rVV10 relaxations of the surfaces that products leave behind, in our DFT code, with other functionals' single points, 2 runs (71 to 82 atoms): 1,084 to 4,008 s each on 16 vCPUs (AMD EPYC, Intel Xeon).", "HSE06 single points in our DFT code, from r²SCAN+rVV10's states (71 atoms): 52 s on one H200.", "basin hopping on the learned potentials PET-MAD-XS and PET-MAD-S (1.6), 3 runs (84 atoms): 1,454 to 2,448 s each on 16 vCPUs (AMD EPYC, Intel Xeon).", "random changes to structures, with no calculation: 7 s on 4 vCPUs (AMD EPYC).", "relaxations with a learned potential, and not DFT, 3 runs (84 atoms): 1 to 22 s each on one shared H100.", "r²SCAN+rVV10 relaxations of a coverage's candidates in our DFT code, with other functionals' single points (84 atoms): 1,135 s on 16 vCPUs (AMD EPYC).", "HSE06 single points in our DFT code, from r²SCAN+rVV10's states (84 atoms): 69 s on one H100."]}